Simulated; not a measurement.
{"formula": "ScPSe2S2", "space_group": "P-1", "property": "orbital make-up of the electronic states", "method": {"name": "r²SCAN+rVV10, with Löwdin's projections of the states", "program": "our DFT code", "known_error": "In our tests on 61 crystals, our DFT code and VASP agreed within 0.05 eV on a centre and 1 point on a share nine times in ten, but another choice of orbitals often changes a share by 10 to 60% of itself, and typically moves a centre by 0.1 eV, or by 0.3 for an early metal's d and 0.7 for a metal's p."}, "notes": ["Our DFT code projects the states on free atoms' orbitals, made orthogonal by Löwdin's method, and our own script averages over energy, so counts and shares are approximate.", "A shell's centre is the mean energy of the middle 80% of its filled states, over all its element's atoms, and its marks are the means around their 10% and 90% points. Its count includes its share of the bonds, so a formally empty shell has one too.", "Energies are from the valence-band top, and states are counted down to −17 eV. A shell may have gaps between its marks, so its centre is a mean and needn't be a level. Weight in a distant band can pull a mark far out, and the centre too.", "The shares of the highest filled and the lowest empty state are means over any states that are degenerate with them. Those within 0.3 eV can differ, since a flatter band nearby can outweigh that state.", "The rest of the states lies in shells that aren't named, such as most elements' outer s, or in no orbital, as between the atoms. Most metals' empty p shells aren't projected on, so their neighbours' counts and shares take in part of that weight.", "The d shell of Sc is wide enough to take in part of the neighbours' states, so its weight in the filled states can be too high.", "These states are calculated without spin–orbit coupling, which would split Se 4p.", "The remaining notes are on the crystal's structure and ground state.", "The gap in r²SCAN+rVV10 is typically 20 to 30% too narrow, by our tests."], "caution": "The crystal's structure or ground state is in some doubt; see the notes after the results.", "structure": {"cell": {"a": 6.4, "b": 6.719, "c": 6.862, "alpha": 83.04, "beta": 89.08, "gamma": 79.59}, "sites": [["Sc", "2i", 0.2113, 0.187, 0.0672], ["P", "2i", 0.317, 0.7793, 0.81], ["Se", "2i", 0.0702, 0.0563, 0.736], ["Se", "2i", 0.1186, 0.5475, 0.7796], ["S", "2i", 0.4111, 0.7853, 0.0946], ["S", "2i", 0.422, 0.2499, 0.3587]], "relaxed_in": "r²SCAN+rVV10", "starting_structure": "a calculated one from the Open Quantum Materials Database"}, "values": {"filled_shells": {"Sc 3d": {"electrons_per_atom": 1.6, "centre_eV": null, "lower_mark_eV": null, "upper_mark_eV": -0.4}, "P 3p": {"electrons_per_atom": 2.9, "centre_eV": null, "lower_mark_eV": null, "upper_mark_eV": -3.8}, "Se 4p": {"electrons_per_atom": 4.5, "centre_eV": -2.09, "lower_mark_eV": -5.4, "upper_mark_eV": -0.3}, "S 3p": {"electrons_per_atom": 4.5, "centre_eV": -2.49, "lower_mark_eV": -5.7, "upper_mark_eV": -0.6}}, "shares_within_0.3_eV_of_the_valence_band_top_percent": {"Se 4p": 63, "S 3p": 24, "Sc 3d": 9, "P 3p": 1, "the rest": 3}, "shares_within_0.3_eV_of_the_conduction_band_bottom_percent": {"Sc 3d": 48, "Se 4p": 16, "S 3p": 10, "P 3p": 2, "the rest": 24}, "shares_of_the_highest_filled_state_percent": {"Se 4p": 61, "S 3p": 28, "Sc 3d": 9, "the rest": 2}, "shares_of_the_lowest_empty_state_percent": {"Sc 3d": 43, "Se 4p": 16, "S 3p": 13, "P 3p": 1, "the rest": 27}}, "ground_state": {"method": "r²SCAN+rVV10", "program": "our DFT code", "energy_above_hull_meV_per_atom": 10, "magnetic_order": "none"}, "notes_on_the_results": {"notes": ["Part of Sc 3d lies far down, among the s bands, which pull its lower mark down to −8.7 eV, and can pull its centre too, which comes out at −2.12 eV, so neither is given as a value.", "Part of P 3p lies far down, among the s bands, which pull its lower mark down to −13.0 eV, and can pull its centre too, which comes out at −7.14 eV, so neither is given as a value.", "The remaining notes are on the crystal's structure and ground state.", "Another structure of this formula, one from OQMD in space group P-1 too but with its atoms arranged differently, lies 6 meV per atom below the crystal."]}, "run_times": {"this_property": ["Our DFT code, r²SCAN+rVV10 single point with density of states (12 atoms, 4×4×4 k-mesh, 648-point k-mesh for the density of states): 38 s on 16 vCPUs (AMD EPYC)."]}}